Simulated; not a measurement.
{"formula": "BaAl2SiS6", "space_group": "P1", "property": "spin–orbit splittings at the band edges", "method": {"name": "r²SCAN with spin–orbit coupling", "program": "dft", "known_error": "In our tests on 11 semiconductors with no atom heavier than tellurium, r²SCAN's split-off energies were typically 5% under the measured ones (in Carrier and Wei, arXiv:cond-mat/0403409), while its gaps are usually too narrow, and its spin splittings have had only one test against measurement (Sakano et al., arXiv:1205.3005)."}, "notes": ["The bands, and so the gap, were made self-consistent with spin–orbit coupling, with no atom moved.", "Coordinates of k are in the reciprocal axes of the conventional cell.", "The remaining notes are on the crystal's structure and ground state.", "The gap in r²SCAN is typically 20 to 30% too narrow, by our tests."], "values": {"r²SCAN_gap_without_the_coupling_eV": 3.26, "r²SCAN_gap_with_the_coupling_eV": 3.26, "valence_top_at": "near k = (0.29, 0.29, 0.21)", "conduction_bottom_at": "zone-boundary point k = (0, 0.5, −0.5)", "valence_spin_splitting_meV": 7, "conduction_spin_splitting_meV": 0, "conduction_spin_splitting_coefficient_α_eV_Å": "under 0.05"}, "structure": {"cell": {"a": 6.157, "b": 6.241, "c": 6.398, "alpha": 99.28, "beta": 103.82, "gamma": 98.17}, "sites": [["Ba", "1a", 0, 0, 0], ["Al", "1a", 0.5247, 0.3865, 0.8238], ["Al", "1a", 0.7869, 0.5255, 0.4163], ["Si", "1a", 0.3699, 0.8133, 0.556], ["S", "1a", 0.1092, 0.5936, 0.2998], ["S", "1a", 0.2458, 0.1172, 0.5817], ["S", "1a", 0.4219, 0.7231, 0.8681], ["S", "1a", 0.5653, 0.2629, 0.1372], ["S", "1a", 0.6788, 0.858, 0.4637], ["S", "1a", 0.8582, 0.4332, 0.7454]], "relaxed_in": "r²SCAN", "starting_structure": "a guess, made by putting other elements into another crystal's structure, and relaxing or resizing it with learned potentials"}, "ground_state": {"method": "r²SCAN", "program": "dft", "energy_above_hull_meV_per_atom": 0, "magnetic_order": "none"}, "notes_on_the_results": {"notes": ["Without the coupling, neither edge is a threefold level that lies clear of the other bands, so no split-off energy is given.", "Spins at the valence edge: the band's two branches lie 6.9 meV apart. The edge is a valley away from the k-points at which time reversal makes them meet, so it has no linear coefficient.", "Spins at the conduction edge: the band's two branches lie within 1 meV of each other. Near the zone-boundary point k = (0, 0.5, −0.5) they have no splitting that is linear in k, or one with a coefficient under 0.05 eV Å. The fit gives about 0.008, which is too small to be resolved here."]}, "run_times": {"this_property": ["r²SCAN+SOC single point with band energies (10 atoms, 48 k-points, with a search for the band edges over many further k-points): 30 s on 16 vCPUs (AMD EPYC)."]}}